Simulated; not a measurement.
{"formula": "Ba2FeRhO6", "space_group": "Fm-3m", "property": "Bader charges", "method": {"name": "r²SCAN+U (U = 2.5 eV on Fe), with Bader's analysis of the density", "program": "our DFT code", "known_error": "In our tests on over 100 crystals, our DFT code's and VASP's mean charges of an element differed by 0.01 e in the median, and by about 0.3 e at most, in perchlorates, where our DFT code's match a calculation with all the electrons."}, "notes": ["A Bader charge is not an oxidation state: in a salt it's usually smaller, and in an alloy it also counts how the atoms share the space.", "Our own script averages the atoms' charges, and gives any maximum of the density on a bond between two like atoms of a non-metal or metalloid to those atoms.", "Electrons between the atoms, as in an electride, count as an atom's unless the density has a maximum there.", "The remaining notes are on the crystal's structure and ground state.", "r²SCAN+U can choose the wrong magnetic order, or give one to a crystal that really has none."], "caution": "The crystal's structure or ground state is in some doubt; see the notes after the results.", "structure": {"cell": {"a": 8.019}, "sites": [["Ba", "8c", 0.25, 0.25, 0.25], ["Fe", "4a", 0, 0, 0], ["Rh", "4b", 0.5, 0.5, 0.5], ["O", "24e", 0.2531, 0, 0]], "relaxed_in": "r²SCAN+U (U = 2.5 eV on Fe)", "starting_structure": "a calculated one from the Alexandria database"}, "values": {"mean_charges_e": {"Ba": 1.59, "Fe": 1.9, "Rh": 1.77, "O": -1.14}, "mean_basin_volumes_Å3": {"Ba": 20.4, "Fe": 7.6, "Rh": 10.1, "O": 11.7}}, "ground_state": {"method": "r²SCAN+U", "program": "our DFT code", "energy_above_hull_meV_per_atom": 9, "magnetic_order": "ferromagnetic"}, "notes_on_the_results": {"notes": ["The remaining notes are on the crystal's structure and ground state.", "The Rh ions lie on a symmetry axis and, by a rough count from the net moment, may have their d level partly filled. Uniform strains that split it led to no clearly lower state, but no run started from a Jahn–Teller distortion that alternates from ion to ion. So r²SCAN+U could have missed a gap that needs such a distortion, or an order of the orbitals or charges.", "The crystal comes out as a metal with its U, which suits insulators: a U favours moments, and an order of charges or orbitals that would open a gap can be missed.", "The ground state leaves out spin–orbit coupling, which is strong on Rh, and can change or remove the moments, and with them the order and any gap."]}, "run_times": {"this_property": ["Our DFT code, r²SCAN+U single point with Bader charges (10 atoms, 864 k-points, spin-polarised): 42 s on 4 vCPUs (AMD EPYC)."]}}